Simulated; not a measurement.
{"formula": "CsTlPuCl6", "space_group": "Cc", "property": "magnetic ground state among collinear orders", "method": {"name": "r²SCAN+U (U = 1 eV on Pu)", "program": "dft", "known_error": "Our tests don't give its error for the magnetic order of a compound of Np or Pu, and it can choose the wrong order, or give one to a crystal that really has none."}, "notes": ["The moments are spins alone, and a site's is that within a sphere whose radius is about 0.4 of its atom's shortest bond.", "The values with spin–orbit coupling rest on a further run, with no atom moved and the spins started along c. All the others leave it out. A small change in an actinide's spin doesn't show that the coupling matters little.", "The moments on plutonium are the spins alone, without the orbital moment, which opposes the spin and is usually as large or larger. The real moments on plutonium, and their order, may be quite different, or they may vanish.", "This is the lowest state found from 12 collinear starts."], "caution": "Some of these results are doubtful; see the notes after them.", "structure": {"cell": {"a": 7.48, "b": 12.959, "c": 12.055, "beta": 91.18}, "sites": [["Cs", "4a", 0, 0.1657, 0], ["Tl", "4a", 0.0244, 0.4969, 0.2167], ["Pu", "4a", 0.0009, 0.1673, 0.6237], ["Cl", "4a", 0.0162, 0.0039, 0.7481], ["Cl", "4a", 0.231, 0.2642, 0.749], ["Cl", "4a", 0.2368, 0.2722, 0.2458], ["Cl", "4a", 0.2517, 0.4278, 0.0072], ["Cl", "4a", 0.2654, 0.0941, 0.5105], ["Cl", "4a", 0.4864, 0.1626, 0.0079]], "relaxed_in": "r²SCAN+U (U = 1 eV on Pu)", "starting_structure": "a calculated one from the Alexandria database"}, "values": {"magnetic_order": "ferromagnetic", "kind_of_order_is_decided_in_this_method": false, "net_moment_μB_per_formula_unit": 4.0, "magnetisation_T": 0.16, "site_moments_μB": {"Pu": 3.86}, "with_spin_orbit": {"sizes_of_spin_moments_μB": {"Pu": 3.67}, "net_spin_moment_μB_per_formula_unit": 3.86}, "without_it_on_the_same_k_points": {"sizes_of_spin_moments_μB": {"Pu": 3.86}, "net_spin_moment_μB_per_formula_unit": 4.0}}, "ground_state": {"method": "r²SCAN+U", "program": "dft", "energy_above_hull_meV_per_atom": 9}, "notes_on_the_results": {"notes": ["The crystal's relaxation moved far from the starting structure.", "The crystal's relaxation began in space group P-31c with 18 atoms in the primitive cell, and didn't keep that symmetry.", "The magnetic order is undecided, since the lowest states are too close to rank with confidence. One of them has opposed spins and no net moment, and the values are for another. The spins lie 7.3 Å or more apart and hardly couple, so they would be paramagnetic at all but the lowest temperatures.", "The electrons with a U may settle in several states, and this is the lowest that a search found in this cell. The orbitals with a U have less symmetry than the starting structure, and the atoms were free to follow. An order of f orbitals can distort a crystal far more here than it really does."]}}